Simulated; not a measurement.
{"formula": "Sr3CrV2O9", "space_group": "P-3m1", "property": "magnetic ground state among collinear orders", "method": {"name": "r²SCAN+U (U = 1 eV on Cr and 1 eV on V)", "program": "dft", "known_error": "On oxides and halides with a U in our tests, it told rightly whether a magnet has a net moment or is an antiferromagnet in 158 of 184, missed measured ordered moments by 0.3 μB on average, and gave an order to 10 of 11 that really have none. Its competing phases and elements may have used any of our builds. Put on one zero, their energies agreed within 0.13 meV per atom in nine of ten, but about one magnetic run in fifty ended in another state."}, "notes": ["The moments are spins alone, and a site's is that within a sphere whose radius is about 0.4 of its atom's shortest bond.", "A label such as O1 counts that element's sites, in the structure's order."], "caution": "Some of these results are doubtful; see the notes after them.", "structure": {"cell": {"a": 5.429, "c": 6.656}, "sites": [["Sr", "1a", 0, 0, 0], ["Sr", "2d", "1/3", "2/3", 0.3328], ["Cr", "1b", 0, 0, 0.5], ["V", "2d", "1/3", "2/3", 0.8287], ["O", "3e", 0.5, 0, 0], ["O", "6i", 0.1698, 0.8302, 0.6716]], "relaxed_in": "r²SCAN+U (U = 1 eV on Cr and 1 eV on V)", "starting_structure": "a calculated one from the Alexandria database"}, "values": {"magnetic_order": "ferrimagnetic", "kind_of_order_is_decided_in_this_method": true, "net_moment_μB_per_formula_unit": 2.0, "magnetisation_T": 0.14, "site_moments_μB": {"Cr": 2.28, "V": -0.4, "O1": 0.04, "O2": 0.03}, "spin_polarisation_at_fermi_level_percent": -100, "whole_band_gap_of_the_insulating_spin_eV": 1.63, "list_of_orders": [{"order": "the ground state's order (spins opposed in all of the Cr–V pairs at 3.81 Å, all at 3.85 Å and none of the V–V pairs at 3.88 Å)", "energy_meV_per_magnetic_atom": -36}, {"order": "spins opposed in half of the Cr–V pairs at 3.81 Å, all at 3.85 Å and 1/3 of the V–V pairs at 3.88 Å", "energy_meV_per_magnetic_atom": -25}, {"order": "spins opposed in all of the Cr–V pairs at 3.81 Å, none at 3.85 Å and 2/3 of the V–V pairs at 3.88 Å", "energy_meV_per_magnetic_atom": -17.2}, {"order": "parallel spins", "energy_meV_per_magnetic_atom": 0}, {"order": "spins opposed in all of the Cr–V pairs at 3.81 Å, all at 3.85 Å and all of the V–V pairs at 3.88 Å", "energy_meV_per_magnetic_atom": 5.8}]}, "ground_state": {"method": "r²SCAN+U", "program": "dft", "energy_above_hull_meV_per_atom": 40}, "notes_on_the_results": {"notes": ["By their coarse meshes of k-points, the list's energies can be several meV off.", "The polarisation is averaged over about 0.1 eV, and is negative since it favours the minority spin.", "Spins are opposed in all of the Cr–V pairs at 3.82 Å and in none of the V–V pairs at 3.88 Å. The pairs that O bridges at over 140° are Cr–O–V at 3.82 Å (179°), all opposed; and V–O–V at 3.88 Å (180°), all parallel.", "This is the lowest state found from 14 collinear starts. The list's distances and energies, per Cr or V atom, are from rougher runs with fewer k-points, on the structure relaxed from parallel spins. With the two compared states relaxed and with the full k-points, this state lies 39 meV per Cr or V atom below parallel spins. The list leaves out further states, from −13.9 up.", "The electrons with a U may settle in several states, and this is the lowest that a search found in this cell.", "It is a half-metal, with its gap in the majority spin.", "The crystal comes out as a metal with its U, which suits insulators: a U favours moments, and an order of charges or orbitals that would open a gap can be missed."]}}